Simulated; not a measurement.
{"material": "amorphous SiO₂/largely crystalline HfO₂ with an oxide layer of 50% Be and 50% V, at 10.9×10¹⁴ cations/cm²", "family": "thinner and thicker dipole layers between amorphous silica and largely crystalline hafnia", "design": {"dopant": "V", "codopant": "Be", "share": 50, "cations": 12}, "added_cations_1e14_per_cm2": {"Be": 5.44, "V": 5.44}, "method": "Learned potentials made this structure. NEP89 quenched the two films, and PET-MAD relaxed them, and then, with every mass set to 25 u, melted the middle of the stack at 5000 K, held it at 3200 K for 4.5 ps, cooled it to 1400 K in 9 ps and then to 100 K, and relaxed it. r²SCAN at 500 eV (PAW, Γ point, dipole correction) then relaxed it for up to 12 steps, towards 0.12 eV/Å. Atoms tagged 0 stayed where the potentials put them, and those tagged 2 moved as one body. The undoped stacks' and crystalline oxides' values were calculated beforehand in the DFT code, with the same PAW files. A threshold shift is the vacuum step of a blank, which is the same stack with a layer of HfO₂, less this stack's. The blank's layer has as many cations as this one. What HSE06 adds to the blank is taken from a blank with eight. No cell was tested for whether bonds still join the silica to the hafnia.", "check_against_measurements": "At this dose the method failed its check. With La, Al and Y, mean shifts from the blank were 0.37 V off, where predicting no shift gives 0.29, though the three came out in the measured order. From the stack with no layer, which wasn't the check's zero, they were 0.20 V off. The measured values were interpolated or scaled from other doses, and the other elements and quantities are unchecked at this one. No measured shift was compared for Be. No measured shift was compared for V.", "limits": "There is no silicon channel, gate metal or fixed charge, and the layer was put at the interface by hand. The potentials have no explicit long-range electrostatics. PET-MAD's energies favour large dipoles more than r²SCAN's do, so it probably exaggerates differences between layers. The slab's free faces can set its gap. The melt's height is fixed by an assumed volume for each oxide, which the added thickness mostly repeats.", "note": "This is one small glass. Its step scatters from glass to glass by 0.6 to 1.2 V, depending on the layer, so only the mean of many is a prediction. A state's shares are as the DFT code divides it among the atoms, and another division would give other shares.", "zero_of_the_shifts": "The blank only adds HfO₂ to HfO₂, which should shift nothing, yet its vacuum step lies 0.41 ± 0.05 V from that of the stack with no layer, for an unknown cause. So the zero of these shifts is unsure by about that much, and those from the blank were mostly more negative than the measured ones. This layer's mean shift is negative from the blank and positive from the stack with no layer, so the calculation doesn't show which way it moves a threshold.", "threshold_shift_of_all_cells_V": {"mean": -0.042, "standard_error": 0.078, "cells": 124, "mean_from_the_stack_with_no_layer": 0.357}, "r2SCAN": {"vacuum_step_hafnia_less_silica_eV": -1.795, "slab_gap_eV": 1.654, "highest_filled_state_shares": {"O": 0.96, "Si": 0.0, "Hf": 0.04, "Be": 0.0, "V": 0.0}, "lowest_empty_state_shares": {"O": 0.25, "Si": 0.0, "Hf": 0.03, "Be": 0.01, "V": 0.72}, "threshold_shift_V": -0.036, "largest_force_left_eV_per_angstrom": 0.506, "dopants": {"Be": {"effective_coordination_number": 3.08, "oxygen_bond_angstrom": 1.567, "share_of_its_oxygens_on_Si": 0.31, "share_of_its_oxygens_on_Hf": 0.38}, "V": {"effective_coordination_number": 4.06, "oxygen_bond_angstrom": 1.733, "share_of_its_oxygens_on_Si": 0.12, "share_of_its_oxygens_on_Hf": 0.65}}, "Si_O_Si_bridges": 44, "oxygens_on_one_Si": 8, "O_O_bonds": 0}, "structure_from_the_learned_potentials": {"cell_angstrom": [10.5, 10.5, 30.0], "elements": "O Si O Si O O O Si Si Si Si O O O O O O O Si O O O O O O O O Si Si O O O Si Si Si Si O O O O O Si O Si Si O O Si O O O Si Si Si O O Si O O O O O O O O O O Si Si O O Si O O O Hf Hf O O O O Hf Hf O O Hf O O O Hf Hf O Hf O O O O O O Hf Hf Hf O Hf Hf O O O O O O O O O Hf Hf Hf O O O O Hf Hf O O O Hf O O Hf O Hf Hf O Hf O O O O Hf O O O O O O Be O Be V Be O O O O O Be V O Be V O V O O O V Be O O O O O V O O O", "tags": "000111001000100001110011001000101100001100001110000111111100111110111110122111221122221221111121112222111211111111122221222222111121212122122222111111111111111111111111111111111", "positions_angstrom": [[5.39, 8.342, 5.856], [2.246, 3.444, 5.94], [2.34, 6.485, 7.924], [3.56, 9.196, 10.705], [9.01, 6.588, 11.428], [0.396, 8.388, 11.87], [1.194, 2.421, 5.222], [0.856, 8.887, 6.438], [8.886, 3.703, 9.376], [4.861, 2.137, 6.555], [2.404, 6.354, 6.295], [0.125, 1.775, 7.548], [9.894, 10.394, 10.317], [1.341, 10.381, 6.001], [5.27, 7.155, 8.172], [6.27, 3.005, 6.566], [5.158, 4.375, 8.415], [3.555, 2.945, 10.374], [2.686, 1.577, 10.702], [5.47, 6.404, 14.287], [3.773, 2.955, 5.648], [7.704, 4.504, 8.45], [7.382, 0.46, 10.51], [3.938, 6.014, 12.151], [3.962, 6.274, 5.926], [1.108, 8.76, 8.036], [2.553, 8.115, 10.035], [6.443, 4.4, 7.419], [5.823, 9.786, 6.47], [7.312, 9.922, 5.881], [8.713, 2.124, 9.124], [1.628, 7.661, 5.7], [5.474, 6.066, 12.72], [6.817, 3.474, 11.444], [0.986, 2.712, 8.528], [5.941, 8.342, 9.027], [6.418, 5.698, 6.427], [5.719, 9.681, 8.099], [3.461, 0.228, 10.188], [3.355, 8.81, 19.522], [4.353, 1.982, 8.106], [0.433, 1.247, 6.044], [5.031, 0.62, 5.996], [8.786, 10.09, 6.434], [9.878, 9.659, 11.767], [5.029, 8.66, 10.327], [5.783, 10.18, 12.632], [1.553, 7.498, 8.938], [9.752, 8.802, 6.171], [9.444, 0.815, 5.582], [1.853, 4.984, 5.605], [2.509, 5.819, 12.964], [0.105, 6.865, 11.283], [7.766, 7.632, 11.248], [2.266, 1.405, 12.215], [2.414, 4.399, 13.647], [7.024, 0.566, 12.082], [6.077, 2.869, 10.147], [0.121, 3.906, 9.175], [8.699, 10.322, 8.049], [7.388, 7.934, 9.664], [6.454, 7.15, 12.006], [6.149, 4.647, 12.286], [0.311, 6.821, 9.675], [1.435, 1.75, 9.705], [2.088, 3.343, 7.539], [1.187, 5.922, 11.974], [8.68, 0.566, 9.476], [4.73, 3.058, 9.276], [8.332, 3.875, 10.928], [6.663, 2.188, 12.477], [5.295, 6.881, 6.57], [3.752, 0.86, 14.122], [7.855, 0.501, 24.773], [7.526, 9.251, 22.96], [10.316, 2.264, 20.638], [2.339, 9.492, 16.082], [5.962, 9.622, 18.771], [10.295, 0.506, 24.723], [4.998, 9.258, 22.764], [0.289, 2.578, 13.96], [4.49, 6.931, 15.93], [1.164, 4.001, 23.249], [2.604, 4.0, 24.775], [5.045, 7.506, 24.722], [9.0, 5.752, 24.349], [8.436, 6.102, 18.755], [7.854, 4.001, 24.778], [2.277, 2.251, 22.961], [7.426, 0.387, 19.361], [7.048, 7.563, 18.855], [3.196, 6.095, 19.755], [4.974, 5.596, 20.648], [6.519, 0.775, 21.094], [2.604, 0.5, 24.775], [8.148, 0.986, 17.448], [7.954, 3.69, 17.451], [0.806, 0.513, 21.162], [7.527, 2.253, 22.962], [3.749, 5.751, 24.35], [3.75, 9.25, 24.349], [6.414, 4.003, 23.25], [6.333, 2.313, 19.03], [2.14, 4.272, 19.559], [9.823, 10.239, 17.434], [2.276, 9.251, 22.961], [2.453, 7.113, 13.965], [6.143, 7.202, 20.65], [5.83, 7.263, 17.338], [0.963, 7.755, 20.888], [2.856, 3.361, 17.846], [8.697, 3.424, 19.963], [0.946, 2.605, 19.001], [3.703, 10.47, 17.341], [5.076, 2.257, 20.746], [1.163, 0.501, 23.25], [9.0, 2.252, 24.35], [10.295, 4.007, 24.719], [10.249, 2.258, 22.765], [8.458, 8.644, 17.213], [7.855, 7.501, 24.774], [1.164, 7.502, 23.247], [9.0, 9.251, 24.349], [2.604, 7.5, 24.773], [10.248, 9.261, 22.763], [10.248, 5.76, 22.764], [1.852, 7.496, 19.024], [8.275, 9.023, 19.904], [4.312, 9.012, 15.208], [9.647, 5.039, 17.663], [2.277, 5.75, 22.96], [10.229, 9.346, 20.629], [6.414, 7.502, 23.249], [8.246, 2.408, 15.034], [6.413, 0.501, 23.248], [0.973, 3.886, 21.124], [7.527, 5.751, 22.963], [10.295, 7.506, 24.72], [3.765, 3.769, 20.599], [3.749, 2.25, 24.351], [4.999, 2.257, 22.766], [5.044, 4.005, 24.722], [5.045, 0.503, 24.721], [4.998, 5.76, 22.765], [9.9, 0.501, 15.509], [9.579, 6.106, 16.07], [3.245, 3.873, 16.412], [8.361, 9.024, 11.886], [2.602, 0.207, 13.116], [9.67, 1.344, 14.116], [2.283, 8.499, 13.335], [8.647, 8.132, 14.48], [10.333, 0.243, 12.851], [0.31, 8.762, 16.16], [1.248, 0.668, 17.112], [0.881, 5.648, 18.548], [1.718, 3.215, 14.184], [4.228, 10.065, 18.872], [8.048, 0.626, 13.36], [7.164, 1.68, 14.235], [9.33, 7.838, 15.869], [3.177, 9.266, 12.289], [1.397, 2.411, 17.156], [6.119, 0.824, 15.091], [6.261, 3.967, 21.127], [3.852, 5.176, 16.266], [5.034, 10.359, 14.269], [8.16, 2.301, 16.581], [9.476, 0.652, 19.517], [2.694, 7.779, 17.054], [0.486, 9.061, 18.735], [10.472, 3.226, 16.793], [1.856, 9.731, 14.193], [7.225, 3.822, 19.068], [6.042, 5.078, 18.943], [2.309, 2.822, 15.651], [3.889, 0.926, 19.848]]}, "structure_after_r2SCAN": {"cell_angstrom": [10.5, 10.5, 30.0], "elements": "O Si O Si O O O Si Si Si Si O O O O O O O Si O O O O O O O O Si Si O O O Si Si Si Si O O O O O Si O Si Si O O Si O O O Si Si Si O O Si O O O O O O O O O O Si Si O O Si O O O Hf Hf O O O O Hf Hf O O Hf O O O Hf Hf O Hf O O O O O O Hf Hf Hf O Hf Hf O O O O O O O O O Hf Hf Hf O O O O Hf Hf O O O Hf O O Hf O Hf Hf O Hf O O O O Hf O O O O O O Be O Be V Be O O O O O Be V O Be V O V O O O V Be O O O O O V O O O", "tags": "000111001000100001110011001000101100001100001110000111111100111110111110122111221122221221111121112222111211111111122221222222111121212122122222111111111111111111111111111111111", "positions_angstrom": [[5.39, 8.342, 5.856], [2.246, 3.444, 5.94], [2.34, 6.485, 7.924], [3.571, 9.182, 10.669], [9.032, 6.497, 11.378], [0.496, 8.261, 11.832], [1.194, 2.421, 5.222], [0.856, 8.887, 6.438], [8.91, 3.693, 9.347], [4.861, 2.137, 6.555], [2.404, 6.354, 6.295], [0.125, 1.775, 7.548], [9.985, 10.274, 10.266], [1.341, 10.381, 6.001], [5.27, 7.155, 8.172], [6.27, 3.005, 6.566], [5.158, 4.375, 8.415], [3.661, 2.926, 10.409], [2.756, 1.589, 10.734], [5.605, 6.093, 14.234], [3.773, 2.955, 5.648], [7.704, 4.504, 8.45], [7.553, 0.402, 10.61], [3.942, 6.027, 12.167], [3.962, 6.274, 5.926], [1.108, 8.76, 8.036], [2.567, 8.096, 10.029], [6.443, 4.4, 7.419], [5.823, 9.786, 6.47], [7.312, 9.922, 5.881], [8.788, 2.093, 9.168], [1.628, 7.661, 5.7], [5.5, 5.969, 12.644], [6.859, 3.427, 11.314], [0.986, 2.712, 8.528], [5.941, 8.342, 9.027], [6.418, 5.698, 6.427], [5.719, 9.681, 8.099], [3.41, 0.203, 10.155], [4.034, 8.582, 19.554], [4.353, 1.982, 8.106], [0.433, 1.247, 6.044], [5.031, 0.62, 5.996], [8.786, 10.09, 6.434], [9.976, 9.522, 11.7], [5.05, 8.669, 10.331], [6.005, 10.153, 12.721], [1.553, 7.498, 8.938], [9.752, 8.802, 6.171], [9.444, 0.815, 5.582], [1.853, 4.984, 5.605], [2.525, 5.752, 12.973], [0.136, 6.738, 11.269], [7.802, 7.57, 11.242], [2.551, 1.394, 12.31], [2.521, 4.338, 13.694], [7.186, 0.647, 12.164], [6.175, 2.757, 10.012], [0.121, 3.906, 9.175], [8.699, 10.322, 8.049], [7.39, 7.925, 9.677], [6.492, 7.107, 12.026], [6.072, 4.603, 12.02], [0.339, 6.764, 9.661], [1.464, 1.843, 9.791], [2.088, 3.343, 7.539], [1.196, 5.762, 11.961], [8.762, 0.525, 9.489], [4.781, 3.035, 9.259], [8.364, 3.896, 10.878], [6.782, 2.205, 12.375], [5.295, 6.881, 6.57], [4.078, 0.605, 14.354], [8.632, 0.31, 24.811], [8.304, 9.06, 22.998], [11.028, 2.083, 20.742], [2.83, 9.203, 16.008], [6.588, 9.388, 18.7], [11.073, 0.315, 24.76], [5.775, 9.066, 22.801], [0.628, 2.259, 14.143], [4.918, 6.621, 16.041], [1.941, 3.81, 23.286], [3.381, 3.808, 24.813], [5.822, 7.314, 24.76], [9.778, 5.56, 24.386], [9.171, 5.902, 18.682], [8.632, 3.81, 24.815], [3.054, 2.06, 22.998], [8.061, 0.112, 19.468], [7.683, 7.254, 18.742], [3.871, 5.873, 19.817], [5.68, 5.415, 20.684], [7.108, 0.472, 21.176], [3.382, 0.309, 24.812], [9.045, 0.687, 17.708], [8.639, 3.412, 17.634], [1.64, 0.325, 21.162], [8.304, 2.061, 22.999], [4.526, 5.559, 24.387], [4.527, 9.058, 24.386], [7.191, 3.811, 23.288], [7.129, 2.106, 19.161], [2.87, 4.004, 19.509], [10.316, 9.618, 17.352], [3.054, 9.06, 22.998], [2.381, 7.066, 13.943], [6.855, 7.025, 20.613], [6.358, 6.998, 17.311], [1.674, 7.587, 20.932], [3.429, 2.858, 17.859], [9.461, 3.452, 20.11], [1.427, 2.434, 18.979], [4.225, 10.141, 17.292], [5.796, 2.03, 20.777], [1.94, 0.31, 23.287], [9.778, 2.06, 24.388], [11.073, 3.815, 24.757], [11.027, 2.067, 22.802], [8.997, 8.101, 16.882], [8.632, 7.31, 24.812], [1.942, 7.31, 23.284], [9.777, 9.06, 24.387], [3.382, 7.308, 24.81], [11.026, 9.069, 22.801], [11.025, 5.569, 22.801], [2.536, 7.256, 19.086], [9.063, 8.794, 19.512], [4.635, 8.625, 15.059], [10.357, 4.714, 17.752], [3.054, 5.558, 22.998], [10.973, 9.227, 20.68], [7.191, 7.31, 23.286], [8.727, 1.949, 15.347], [7.191, 0.309, 23.286], [1.825, 3.662, 21.155], [8.304, 5.559, 23.0], [11.073, 7.315, 24.757], [4.542, 3.559, 20.503], [4.527, 2.059, 24.388], [5.776, 2.066, 22.804], [5.822, 3.814, 24.759], [5.822, 0.311, 24.758], [5.775, 5.568, 22.803], [10.227, -0.085, 15.436], [10.309, 5.578, 16.024], [3.73, 3.555, 16.484], [8.475, 8.906, 11.924], [2.842, 0.124, 13.135], [10.016, 1.023, 14.196], [2.332, 8.454, 13.283], [9.525, 7.506, 14.192], [10.504, 0.111, 12.76], [0.929, 8.266, 16.17], [1.706, 0.329, 17.015], [1.596, 5.396, 18.565], [1.994, 3.066, 14.228], [4.868, 9.821, 18.806], [8.244, 0.62, 13.429], [7.657, 1.07, 14.811], [10.041, 7.273, 15.673], [3.266, 9.226, 12.266], [1.871, 2.048, 17.155], [6.504, 0.268, 15.395], [6.992, 3.766, 21.159], [4.342, 4.874, 16.516], [5.363, 10.09, 14.361], [9.101, 2.048, 16.855], [9.835, 0.542, 20.283], [3.274, 7.51, 17.093], [1.164, 8.908, 18.774], [10.86, 2.75, 16.817], [2.096, 9.681, 14.233], [7.97, 3.658, 19.251], [6.811, 4.957, 19.007], [2.694, 2.678, 15.662], [4.664, 0.738, 19.74]]}, "run_times": ["melt and quench of 2 cells with the learned potential PET-MAD, 64 runs (177 atoms): 2,160 to 5,797 s each on 4 vCPUs (AMD EPYC, Intel Xeon).", "r²SCAN relaxation, 128 runs (177 atoms): 133 to 955 s each on 16 vCPUs (AMD EPYC, Intel Xeon).", "HSE06 single point, 4 runs (177 atoms): 702 to 1,275 s each on 16 vCPUs (AMD EPYC, Intel Xeon)."]}